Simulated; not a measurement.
{"title": "HF breaking the Ge–Ge chain bond of (*Ge)(*GeH)₂Ge(OCH₃), on Ge(110), with one H on each top Ge atom", "sort": "cleavage of a chain bond", "process": "chemical etching, by neutral molecules or atoms in a vacuum, with no ions, light or solvent", "equation": "(*Ge)(*GeH)₂Ge(OCH₃) + HF(g) → (*Ge)(*GeH)GeF(OCH₃) + *GeH₂", "notation": "A star marks an atom that is bound to the rest of the solid, a dot a dangling bond, and (g) one molecule or atom in the gas.", "surface": "Ge(110), with one H on each top Ge atom. On the reacting Ge atom, OCH₃ took the place of H.", "molecules": ["HF, hydrogen fluoride"], "series": [{"series": "A molecule breaks one of a surface atom's bonds (the proton's relay: none; the surface: Ge(110), with one H on each top Ge atom; the site: 1; the bond: to *GeH (a chain bond); the atom's end groups: (OCH₃); the atom's bonds to the solid: 3)", "what_changes": "the etchant", "here": "HF"}, {"series": "A molecule breaks one of a surface atom's bonds (the etchant: HF; the proton's relay: none; the surface: Ge(110), with one H on each top Ge atom; the site: 1; the bond: to *GeH (a chain bond); the atom's bonds to the solid: 3)", "what_changes": "the atom's end groups", "here": "(OCH₃)"}, {"series": "A molecule breaks one of a surface atom's bonds (the etchant: HF; the proton's relay: none; the atom's end groups: (OCH₃); the atom's bonds to the solid: 3; the kind of bond: one to the solid)", "what_changes": "the surface and its site", "here": "Ge(110), with one H on each top Ge atom; site 1; (*Ge)(*GeH)₂Ge(OCH₃); bond to *GeH (a chain bond)"}], "method": {"slab": "The slab was cut from the bulk crystal, with 5 atomic layers and an H-capped back. The lowest layer and its H are held. For this record DFT relaxed all but the 24 held atoms of the slab's 88 (Ge₆₀CH₂₆O), in a periodic cell of 12.00 by 11.31 Å at 90° (1.36 nm²) that is 25 Å high. The cell's sides and the held atoms' places were set beforehand, with our DFT code, another plane-wave PAW code.", "dft": "Plane-wave PAW DFT in VASP 6.6.1, with a cutoff of 500 eV, a 2×2 mesh of k-points shifted from Γ by 0.5 and 0.5 of a step, Gaussian smearing of 0.01 eV and a dipole correction. Each gas is one molecule in a box, at the same cutoff. The PAW datasets are VASP's C_GW_new, F_GW_new, Ge_GW, Ge_d, H_GW and O_GW_new, whose projectors are applied in real space on slabs. Of an element's two, the one with the d shell as valence is for its atoms in the bonds that the search named, those that leave, those bound to N, O or F before the step, and a gas's. Structures were converged on r²SCAN+rVV10's own forces, to 0.045 eV/Å unless a doubt says otherwise, by our optimiser, in which a learned potential only chooses the next point. Each energy is then a single point from a fresh start, with its total moment held at a whole number. Where a closed shell on a slab had orbitals that polarise easily, or a narrow gap, a start with opposed moments was tried too, and a triplet if that won, if the gap was narrow or, in r²SCAN+rVV10, if one atom had filled and empty levels close together. A molecule with a small gap was tried at other total moments. Other methods began from r²SCAN+rVV10's moments, and on a slab kept an open shell's total. The lowest state is given, and that search can miss a lower one. The values in HSE06-D3(BJ), rev-vdW-DF2 and RPBE are such single points on r²SCAN+rVV10's structures, and not those methods' own minima or saddles. RPBE has no dispersion term, so can put a state that dispersion binds, as it does a large adsorbed molecule, far too high. Short launches in RPBE start each run, seed its spins, and print the charges of r²SCAN+rVV10's orbitals, which they then hold still. Their energies and forces, of which VASP can warn, aren't used. HSE06's exact exchange is on VASP's coarser grid (PRECFOCK = Fast), which by an estimate puts about 1% of such cases off by 0.02 to 0.05 eV, or over 10% of a small value.", "search": "Paths were searched with the potential PET-MAD (PET-MAD-S 1.6, learned from r²SCAN without spin), with D3(BJ) added. From 2 choices of reacting atoms it relaxed 98 poses with the bonds half made, tried to climb from 4 of them to saddles, and drove the bonds from 10 other starts, and found 5 paths, repeats included. 3 of the lowest paths were then tried in DFT. The record gives one that runs downhill from the gas if there is one, and otherwise the lowest, preferring those without side reactions. Each saddle has a negative curvature in DFT, and was followed down on both sides. A lower path, or another reaction altogether, may exist. Any barrier between the gas and the path's start wasn't searched for in DFT. Beside those counts, a second search from 24 new starts, with another learned potential, offered DFT two further paths. The lowest product was also sought by a second search, from new starts. DFT also relaxed 2 adsorbed forms that were built with the acid's H aimed at the site's own O. That gave the adsorbed complex.", "clusters": "A value “on a cluster” is the slab's in HSE06-D3(BJ), plus the named method's less HSE06-D3(BJ)'s on H15FGe6O, which is cut from each structure around the reacting atoms, with H on its 11 cut bonds. A gas is its own cluster. Those runs are PySCF's, all-electron and scalar-relativistic (X2C), with density fitting and no counterpoise correction. The functionals are in x2c-TZVPPall with added diffuse functions, and the VV10 and rVV10 terms are evaluated on densities that were converged without them. Whatever the cluster leaves out, such as most of a molecule's binding by dispersion, stays the hybrid's. As a test of the cut, the change from r²SCAN+rVV10 to HSE06-D3(BJ) in the barrier differs by 0.02 eV between cluster and slab, or 1% of that value. In six steps of deposition, ωB97M-V's values on a cluster lay a mean 0.07 eV (6%) from its values on the whole slab in our DFT code, mostly binding more, and 0.19 eV (25%) for one adsorption.", "zero_point_terms": "They are harmonic, from the vibrations of 12 atoms at and around the reacting bonds, with all the others held. DFT's are from central differences of 0.03 Å, which soften the turning of an X–H, so that a free H₂'s or HF's reads up to about 200i cm⁻¹. "}, "known_errors": ["Where 17 saddles from the same search were set against experiments, mostly for small molecules on silicon and metals, r²SCAN+rVV10's energy from the gas was off by 0.38 eV on average (70% of their mean size), and too low in 16. Against seven measured activation energies of eliminations from silanes, halodisilanes and germanes in the gas, r²SCAN+rVV10 with zero-point terms was off by 0.18 eV on average (8%), and missed our mark on the changes between like reactions (0.28 eV off, or about 100% of their mean size). On those molecules ωB97M-V (7%) and CCSD(T) (5%) met our marks. The highest step of one atom's removal didn't predict the measured activation energies of eight whole etches of Si and SiO₂, and missed our mark. Three of those, all by halogens or their atoms, had a stage for which no path to a stable product was found, and the other five were off by 0.8 eV on average (about 80%). These checks, and any counts of repeated searches, are from calculations in our DFT code, another code. The quickest 26 of 28 steps that were searched afresh in both codes had the same sort of outcome, though in one a search found only a part of the path. Their r²SCAN+rVV10 barriers and other energies differed by a mean 0.018 eV (under 2%), and by at most 0.05 eV but for two reaction energies (0.13 and 0.28 eV), whose searches probably found different products. The other 2 weren't compared.", "In a random 44 steps with a whole barrier, a harder search from another seed moved that by a mean 0.04 eV (3%), and lowered no highest saddle by over 0.05 eV, but in two it found only a barrier 0.3 or 0.5 eV (5 or 48%) higher. Of eight with a partial or stray path, it lowered one by 1.05 eV (75% of those barriers' mean). Of 11 with no barrier, it gave a saddle in one. ", "Energies are electronic ones, extrapolated to no smearing, with no zero-point, thermal or entropy terms and no spin–orbit coupling. They hold for this slab and coverage, and the slab's size wasn't varied for this case."], "reacting_bonds": {"mechanism_searched": "The reacting Ge atom gains F, and the Ge atom from which it parts gains H.", "site_and_mechanism": "directly", "bonds_to_form": ["Ge49–F89", "Ge57–H90"], "bonds_to_break": ["F89–H90", "Ge49–Ge57"]}, "outcome": "One saddle was found on the path.", "values": [{"quantity": "barrier", "definition": "The energy of the saddle less that of the adsorbed complex. The path itself starts 0.32 eV above the latter, and no barrier between those two was calculated.", "eV": {"r²SCAN+rVV10": 2.14, "HSE06-D3(BJ)": 2.37, "rev-vdW-DF2": 2.01, "RPBE": 2.18, "ωB97M-V on a cluster": 2.39}, "agreement": "The slab's 3 methods with dispersion span 0.36 eV, or 17% of r²SCAN+rVV10's value.", "zero_point_term_to_add_eV": {"r²SCAN+rVV10": -0.17}}, {"quantity": "saddle's energy from the gas", "definition": "The energy of the saddle less that of the reactants apart. It's negative where the saddle lies below the gas's level.", "eV": {"r²SCAN+rVV10": 1.63, "HSE06-D3(BJ)": 1.91, "rev-vdW-DF2": 1.55, "RPBE": 2.0, "ωB97M-V on a cluster": 1.96}, "agreement": "The slab's 3 methods with dispersion agree on the sign, and span 0.36 eV, or 22% of r²SCAN+rVV10's value. RPBE, without dispersion, has the same sign as r²SCAN+rVV10.", "zero_point_term_to_add_eV": {"r²SCAN+rVV10": -0.09}}, {"quantity": "reverse barrier", "definition": "The energy of the saddle less that of the path's end.", "eV": {"r²SCAN+rVV10": 1.11, "HSE06-D3(BJ)": 1.2, "rev-vdW-DF2": 0.9, "RPBE": 0.81, "ωB97M-V on a cluster": 1.38}, "agreement": "The slab's 3 methods with dispersion span 0.30 eV, or 27% of r²SCAN+rVV10's value.", "zero_point_term_to_add_eV": {"r²SCAN+rVV10": -0.11}}, {"quantity": "adsorption energy", "definition": "The energy of the adsorbed complex less that of the reactants apart. It's negative where the gas binds, before it reacts. Only places near the reacting sites were searched.", "eV": {"r²SCAN+rVV10": -0.51, "HSE06-D3(BJ)": -0.46, "rev-vdW-DF2": -0.47, "RPBE": -0.19, "ωB97M-V on a cluster": -0.43}, "agreement": "The slab's 3 methods with dispersion agree on the sign, and span 0.05 eV, or 10% of r²SCAN+rVV10's value. RPBE, without dispersion, has the same sign as r²SCAN+rVV10.", "zero_point_term_to_add_eV": {"r²SCAN+rVV10": 0.08}}, {"quantity": "reaction energy", "definition": "The energy of the path's end less that of the reactants apart. It's negative where the step releases energy. The product is the minimum in which this path ends, and may not be the lowest.", "eV": {"r²SCAN+rVV10": 0.52, "HSE06-D3(BJ)": 0.71, "rev-vdW-DF2": 0.65, "RPBE": 1.19, "ωB97M-V on a cluster": 0.58}, "agreement": "The slab's 3 methods with dispersion agree on the sign, and span 0.19 eV, or 37% of r²SCAN+rVV10's value. RPBE, without dispersion, has the same sign as r²SCAN+rVV10.", "zero_point_term_to_add_eV": {"r²SCAN+rVV10": 0.02}}, {"quantity": "reaction energy to the lowest product found", "definition": "The same equation's energy, to the lowest product found, which was built from another form of it by exchanging two groups on the reacting atom, and relaxed by DFT. No path to that product was calculated. This case's series take this value. Its route or site: directly. In it Ge49 is bonded to F89, O84, Ge45 and Ge55; Ge57 is bonded to H90, H80, Ge51 and Ge40; F89 is bonded to Ge49; H90 is bonded to Ge57.", "eV": {"r²SCAN+rVV10": 0.34, "HSE06-D3(BJ)": 0.55, "rev-vdW-DF2": 0.45, "RPBE": 1.0}, "agreement": "The slab's 3 methods with dispersion agree on the sign, and span 0.21 eV, or 62% of r²SCAN+rVV10's value. RPBE, without dispersion, has the same sign as r²SCAN+rVV10."}], "rate_constants": {"about": "log₁₀ of rates in s⁻¹ over one saddle at one site, by harmonic transition-state theory. Each takes its method's energies, and r²SCAN+rVV10's quantum vibrations of the atoms that the zero-point terms cover, with those under 50 cm⁻¹ raised to that. The spread is that of the methods with dispersion. It isn't the whole error, since tunnelling, other paths, anharmonic motion and the other atoms' entropy are left out. None is given where a barrier is too low for the theory, or from a molecule that the method binds by under 3kT. They haven't been checked against measurements, and aren't rates of growth or etching.", "tables": [{"of": "From the gas over the saddle. It's for a free site and an ideal gas at 1 Torr, and holds while adsorbed molecules mostly desorb again. None is given where they would mostly fill the site.", "rates": [{"celsius": 25, "log10_per_second": {"r²SCAN+rVV10": -23.0, "HSE06-D3(BJ)": -27.7, "rev-vdW-DF2": -21.6, "RPBE": -29.2, "ωB97M-V on a cluster": -28.6}, "spread_in_decades": 7.0}, {"celsius": 250, "log10_per_second": {"r²SCAN+rVV10": -11.9, "HSE06-D3(BJ)": -14.6, "rev-vdW-DF2": -11.1, "RPBE": -15.4, "ωB97M-V on a cluster": -15.1}, "spread_in_decades": 4.0}, {"celsius": 600, "log10_per_second": {"r²SCAN+rVV10": -5.8, "HSE06-D3(BJ)": -7.5, "rev-vdW-DF2": -5.4, "RPBE": -8.0, "ωB97M-V on a cluster": -7.7}, "spread_in_decades": 2.3}]}, {"of": "From the adsorbed complex over the saddle. The molecule can desorb instead, so this doesn't rank gases by how readily they react.", "rates": [{"celsius": 25, "log10_per_second": {"r²SCAN+rVV10": -21.1, "HSE06-D3(BJ)": -25.0, "rev-vdW-DF2": -18.9, "RPBE": -21.8, "ωB97M-V on a cluster": -25.3}, "spread_in_decades": 6.4}, {"celsius": 250, "log10_per_second": {"r²SCAN+rVV10": -6.6, "HSE06-D3(BJ)": -8.8, "rev-vdW-DF2": -5.4, "RPBE": null, "ωB97M-V on a cluster": -9.0}, "spread_in_decades": 3.6}, {"celsius": 600, "log10_per_second": {"r²SCAN+rVV10": 1.2, "HSE06-D3(BJ)": -0.2, "rev-vdW-DF2": 1.9, "RPBE": null, "ωB97M-V on a cluster": -0.3}, "spread_in_decades": 2.2}]}, {"of": "Backwards from the path's end over the saddle.", "rates": [{"celsius": 25, "log10_per_second": {"r²SCAN+rVV10": -4.5, "HSE06-D3(BJ)": -6.0, "rev-vdW-DF2": -1.0, "RPBE": 0.6, "ωB97M-V on a cluster": -9.0}, "spread_in_decades": 8.0}, {"celsius": 250, "log10_per_second": {"r²SCAN+rVV10": 2.9, "HSE06-D3(BJ)": 2.1, "rev-vdW-DF2": 4.9, "RPBE": 5.9, "ωB97M-V on a cluster": 0.4}, "spread_in_decades": 4.5}, {"celsius": 600, "log10_per_second": {"r²SCAN+rVV10": 7.0, "HSE06-D3(BJ)": 6.5, "rev-vdW-DF2": 8.2, "RPBE": 8.7, "ωB97M-V on a cluster": 5.4}, "spread_in_decades": 2.8}]}]}, "states": {"about": "All of these are r²SCAN+rVV10's, unless a key names another method. An atom's number is its place in the cell, and a bonded neighbour is any atom within about 1.3 times the sum of the covalent radii, which at a saddle can be a mere contact. Energies count from the surface before the step, with any arriving gas far away. An imaginary wavenumber is from DFT's curvature along a direction that the optimiser's model gave, so its size is roughly a lower limit. Stiff vibrations are the harmonic ones above 1300 cm⁻¹, of the atoms around the reacting bonds alone. A slab's gap and edges are those of the whole thin slab at its k-points, surface states and underside included, so they aren't the material's own. Those points omit Γ, so they can overstate even the slab's gap, and serve only to compare states. Where a molecule has no bound empty level, its LUMO is a state of its box. The dipole is the whole cell's, and is positive where its positive end is on top. Bader's charges are left out where their basins were doubtful, and on a slab with covalent bonds between like atoms, where their signs can mislead. Hirshfeld's are on another scale, and are usually several times smaller. ", "in_order": [{"state": "the surface before the step", "is": "a minimum", "lengths_Å": {"Ge49–Ge57": 2.44}, "stiff_vibrations_per_cm": [2035, 2038, 2061], "bonded_neighbours_Å": {"Ge49": "O84 1.81, Ge45 2.43, Ge55 2.44, Ge57 2.44", "Ge57": "H80 1.54, Ge51 2.43, Ge40 2.44, Ge49 2.44"}, "hirshfeld_charges_e": {"Ge49": 0.16, "Ge57": 0.05}, "gap_eV": {"r²SCAN+rVV10": 2.14, "HSE06-D3(BJ)": 2.48}, "band_edges_from_the_vacuum_eV": {"r²SCAN+rVV10": {"highest_filled": -4.85, "lowest_empty": -2.71}, "HSE06-D3(BJ)": {"highest_filled": -5.02, "lowest_empty": -2.54}}, "dipole_e_Å": 0.08}, {"state": "the arriving gas", "is": "a molecule of HF", "lengths_Å": {"F89–H90": 0.92}, "stiff_vibrations_per_cm": [4055], "bonded_neighbours_Å": {"F89": "H90 0.92", "H90": "F89 0.92"}, "hirshfeld_charges_e": {"F89": -0.22, "H90": 0.22}, "homo_lumo_gap_eV": {"r²SCAN+rVV10": 9.72, "HSE06-D3(BJ)": 10.73}}, {"state": "the adsorbed complex", "is": "a minimum off the path, the lowest that was found with the gas whole, which may lie at another site", "energy_eV": -0.51, "lengths_Å": {"F89–H90": 0.97, "H90–O84": 1.55, "H90–C85": 2.29}, "stiff_vibrations_per_cm": [2043, 2050, 2062, 3097], "bonded_neighbours_Å": {"O84": "C85 1.43, Ge49 1.85", "C85": "H86 1.09, H87 1.09, H88 1.10, O84 1.43", "F89": "H90 0.97", "H90": "F89 0.97"}, "hirshfeld_charges_e": {"O84": -0.19, "C85": -0.04, "F89": -0.25, "H90": 0.11}, "gap_eV": {"r²SCAN+rVV10": 2.13, "HSE06-D3(BJ)": 2.47}, "dipole_e_Å": -0.19}, {"state": "the path's start", "is": "a minimum", "energy_eV": -0.19, "lengths_Å": {"Ge49–F89": 3.88, "Ge57–H90": 2.8, "F89–H90": 0.93, "Ge49–Ge57": 2.45}}, {"state": "the saddle", "is": "a saddle", "energy_eV": 1.63, "lengths_Å": {"Ge49–F89": 2.06, "Ge57–H90": 1.7, "F89–H90": 1.31, "Ge49–Ge57": 3.01}, "angles_deg": {"H90–F89–Ge49": 68, "Ge57–Ge49–F89": 70, "F89–H90–Ge57": 173, "Ge49–Ge57–H90": 39}, "imaginary_wavenumber_per_cm": 762, "stiff_vibrations_per_cm": [1995, 2069, 2071], "bonded_neighbours_Å": {"Ge49": "O84 1.79, F89 2.06, Ge55 2.44, Ge45 2.53, Ge57 3.01", "Ge57": "H80 1.55, H90 1.70, Ge51 2.41, Ge40 2.42, Ge49 3.01", "F89": "Ge49 2.06", "H90": "Ge57 1.70"}, "hirshfeld_charges_e": {"Ge49": 0.29, "Ge57": 0.05, "F89": -0.21, "H90": 0.01}, "gap_eV": {"r²SCAN+rVV10": 1.7, "HSE06-D3(BJ)": 2.08}, "dipole_e_Å": -0.11}, {"state": "the path's end", "is": "a minimum", "energy_eV": 0.52, "lengths_Å": {"Ge49–F89": 1.78, "Ge57–H90": 1.54, "F89–H90": 2.38, "Ge49–Ge57": 3.31}, "stiff_vibrations_per_cm": [2020, 2045, 2094, 2107], "bonded_neighbours_Å": {"Ge49": "F89 1.78, O84 1.80, Ge55 2.45, Ge45 2.47", "Ge57": "H80 1.53, H90 1.54, Ge40 2.39, Ge51 2.41", "F89": "Ge49 1.78", "H90": "Ge57 1.54"}, "hirshfeld_charges_e": {"Ge49": 0.31, "Ge57": 0.12, "F89": -0.23, "H90": -0.09}, "gap_eV": {"r²SCAN+rVV10": 2.05, "HSE06-D3(BJ)": 2.41}, "dipole_e_Å": -0.04}]}, "structures": {"about": "Positions in Å of the reacting groups and the atoms that hold them, with the vacuum along +z. The minima and saddles are r²SCAN+rVV10's. The slab is periodic in its plane, so two bonded atoms may be printed a cell apart.", "the path's start": "Ge40 8.00 4.25 13.23; Ge45 6.00 0.00 13.20; Ge49 5.98 1.43 15.16; Ge51 10.02 1.41 15.22; Ge55 3.98 2.83 15.25; Ge57 8.02 2.79 15.19; H80 8.08 3.73 16.43; O84 6.01 0.17 16.45; F89 6.17 3.90 18.14; H90 6.84 3.85 17.50", "the saddle": "Ge40 7.98 4.26 13.20; Ge45 6.05 0.04 13.29; Ge49 5.73 1.30 15.46; Ge51 10.00 1.39 15.19; Ge55 3.86 2.86 15.26; Ge57 8.21 3.00 15.27; H80 8.75 4.08 16.25; O84 5.68 -0.27 16.31; F89 6.14 2.17 17.28; H90 6.97 2.57 16.35", "the path's end": "Ge40 8.11 4.39 13.10; Ge45 5.95 -0.10 13.29; Ge49 5.55 1.03 15.45; Ge51 9.96 1.46 15.20; Ge55 3.93 2.86 15.29; Ge57 8.15 3.04 15.07; H80 7.87 3.80 16.37; O84 4.59 -0.20 16.35; F89 6.86 1.09 16.66; H90 6.84 2.34 14.63"}, "run_times": ["relaxations with the learned potential PET-MAD and D3(BJ) (88 atoms): 184 s on 8 vCPUs (AMD EPYC).", "search for the step's paths with the learned potential PET-MAD and D3(BJ) (90 atoms): 1,656 s on 16 vCPUs (Intel Xeon).", "starts for a second search with the learned potential PET-MAD and D3(BJ) (90 atoms): 279 s on 8 vCPUs (AMD EPYC).", "searches for saddles and their ends with a learned potential, and not DFT (90 atoms): 28 s on one shared H100.", "single points on a second search's paths with the learned potential PET-MAD and D3(BJ) (90 atoms): 84 s on 4 vCPUs (AMD EPYC).", "search for the lowest product with the learned potential PET-MAD and D3(BJ) (90 atoms): 281 s on 16 vCPUs (AMD EPYC).", "first guesses at the step's saddles with the learned potential PET-MAD and D3(BJ) (90 atoms): 315 s on 16 vCPUs (AMD EPYC).", "relaxations with a learned potential, and not DFT (90 atoms): 37 s on one shared H100.", "checks of the proposed structures with the learned potential PET-MAD and D3(BJ) (90 atoms): 20 s on 8 vCPUs (Intel Xeon).", "single points of a molecule or a capped cluster in HSE06-D3(BJ), ωB97M-V, r²SCAN+rVV10, in a triple-zeta basis, in PySCF, 4 runs (21 to 23 atoms): 166 to 233 s each on 16 vCPUs (AMD EPYC, Intel Xeon).", "single points of a molecule or a capped cluster in HSE06-D3(BJ), ωB97M-V, r²SCAN+rVV10, in a triple-zeta basis, in PySCF (2 atoms): 10 s on 8 vCPUs (AMD EPYC)."]}